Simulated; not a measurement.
{"formula": "EuS", "space_group": "Fm-3m", "property": "the elastic constants, and the bulk, shear and Young's moduli", "method": {"name": "small strains, starting from the crystal as relaxed in vdW-DF-cx", "program": "VASP 6.6.1", "run_in": "vdW-DF-cx", "as_run": ["VASP strained the relaxed crystal, in vdW-DF-cx."], "in_general": "The cell is strained slightly along each independent direction, its atoms are relaxed, and the elastic constants are read from the stresses, in the ground state's own method and magnetic order. The moduli are Hill's means for a dense polycrystal at 0 K. They say how a perfect crystal gives at first, and nothing of when it yields or breaks. Our DFT code, VASP or ABINIT gives the forces and stresses, and our own scripts fit the constants to them. Outside our DFT code they also relax the atoms, and they correct VASP's stress for its cutoff.", "caveats": ["The ground state's runs didn't search the filling of the open d or f shell, so a state of lower energy, perhaps with a gap, may have been missed."]}, "notes": ["VASP strained the relaxed crystal, in vdW-DF-cx."], "structure": {"cell": {"a": 5.753}, "sites": [["Eu", "4a", 0, 0, 0], ["S", "4b", 0.5, 0.5, 0.5]], "relaxed_in": "vdW-DF-cx", "starting_structure": "a measured one from the Crystallography Open Database"}, "values": {"bulk_modulus_in_GPa": 60, "shear_modulus_in_GPa": 44, "Young's_modulus_in_GPa": 105}, "notes_on_the_results": {"notes": ["Elastic constants in GPa (atoms relaxed under strains of about 2%): C₁₁ = 165, C₁₂ = 8.0, C₄₄ = 28.7.", "A polycrystal, by Hill's mean: bulk modulus 60.2 GPa, shear modulus 43.5 GPa, Young's modulus 105 GPa, Poisson's ratio 0.21."]}, "run_times": {"this_calculation": ["The learned potential PET-OMat, finite-difference Hessian to precondition DFT's relaxation, 3 runs (2 atoms): 1 s each on 4 vCPUs (AMD EPYC), summing to 3 s.", "VASP, vdW-DF-cx relaxation in a fixed cell for the elastic constants, 3 runs (2 atoms, 20×20×20 k-mesh, spin-polarised, 1 step): 75 s to 7.2 min each on 16 vCPUs, summing to 15 min.", "Together these used 4.1 vCPU-hours."]}}